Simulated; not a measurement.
{"case": "Ge in place of Si at the interface of Ti₅Si₃(0001) on Si(111)", "method": "The results below are calculated by density functional theory, and not measured. Each follows the name of its functional. The learned potential PET-MAD relaxed 267 starting structures. From its lowest, r²SCAN in our DFT code (PAW, 500 eV, Gaussian smearing of 0.1 eV) relaxed 20 to 0.02 eV/Å on a shifted 3×3 k-mesh, and gave the listed sites' values on 6×6. The slab has a dipole correction. Its two ends are held, at the distance that PET-MAD's relaxation or else the clean cell gave, unless r²SCAN's stress across it was over 0.3 GPa and so reset that. HSE06, also in our DFT code, ran on the whole cell at r²SCAN's structures. Its value is its difference from r²SCAN on 4×4, added to r²SCAN's. Taking that on 3×3 instead moves the energies and shifts that are given by up to 0.02 eV. For 6 of HSE06's sites our DFT code warned that a state with a gap or unpaired electrons might lie lower, which wasn't pursued. Band edges are the bulk crystal's in the same functional, placed in the cell by the potential at its atoms. For the lower density, only each region's lowest site, and any undistorted rival of a distorted one, were relaxed again by r²SCAN in a wider cell, with spin where they had it and values on 3×3. The meshes leave a change of under about 0.03 eV between the densities unresolved. A site has spin only where a moment is given. Nothing has spin–orbit coupling.", "check_against_measurements": "This method failed its check against measurements: r²SCAN missed 14 segregation and partition energies at silicides and germanides by 0.46 eV (root mean square), against 0.28 eV for guessing zero, though nearly all of those rest on one study each and about half weren't at equilibrium. Its shifts at the lowest site missed 22 measured changes in the effective barrier, mostly at unknown densities of dopant, by 0.26 eV, against 0.29 eV for guessing no change, and had the right sign for only 11 of the 15 that were 0.1 eV or more. No measurement tested the segregation energy from the semiconductor's interior, which site is lowest, the barriers themselves, or any value in HSE06 or at the lower density.", "numerical_checks": "In 24 cases at contacts, r²SCAN single points in VASP came within 0.08 eV of our DFT code's for one segregation energy each and any shift, and a finer k-mesh moved those by up to 0.04 eV. A longer search found no lower site for that energy but for a form of Se in Si that only a dense sheet can take. A slab thinner by a fifth moved four dopants' energies at one contact by up to 0.07 eV from the semiconductor's interior and 0.13 eV from the metal's.", "limits": "This is one ordered interface at 0 K, with one dopant atom in each cell. It has no steps, dislocations, vacancies, clusters or second phases, which can dominate a real sample, and nothing tests whether so much of the dopant would dissolve.", "interface": "Calculated figures here are r²SCAN's, unless another method is named. Ti₅Si₃ (Mn₅Si₃ type, space group P6_3/mcm, with a = 7.45 and c = 5.11 Å before straining) is laid with its (0001) face on Si(111), and its [1 −1 0 0] direction along the semiconductor's [1 1 −2]. The semiconductor has r²SCAN's own lattice, and the contact is strained to fit it, by +3.4% both along that direction and across it. That leaves it under a mean tension of 7.8 GPa, which a relaxed film lacks. That stress lowers a dopant's energy inside the contact by about 0.24 eV for each 5 Å³ that it adds, and does the opposite for one that shrinks the crystal. This orientation was picked because it fits a small cell, and needn't be the one in which a real film grows. The Si ends in a plane of 3 Si (a whole one has 4). The next plane has 3 Ti and 3 Si, and the one over it 2 Ti and 1 Si. At the interface, 1 Si lies off the contact's own sites, and is counted with it. The bonds from the semiconductor to the contact, up to 1.2 times the sum of the covalent radii, are 12 Si–Ti of 2.56 to 3.01 Å and 3 Si–Si of 2.37 to 2.53 Å. The slab has 29 Å of the semiconductor under 16 Å of the contact. The contact's far face is held on the strained crystal's sites, and is bare. The clean slab is calculated without spin, though r²SCAN would give the contact moments of up to 0.5 μB an atom. Hydrogen closes every bond of the semiconductor's far face. The learned potential PET-MAD searched over where each crystal ends and how the two lie, with single atoms of Ti and Si added or removed, and r²SCAN relaxed 10 of its lowest structures. The lowest of those was taken. Short anneals with that potential then found no lower arrangement of the same atoms. The search may have missed a lower structure, and kept only abrupt ones, so any mixing or further reaction of the two crystals is left out. The structure wasn't compared with a measured one.", "definitions": "The segregation energy is that of the cell with Ge on the lowest site found at the interface, less that with it on the lowest found in one side's interior, both in place of Si. It is negative where the dopant prefers the interface, which reaches from about 4.2 Å under the boundary to 4.1 Å over it. The boundary is the height at which Si, below, meets Ti₅Si₃. The energies in sites count from that lowest site at the interface. Every cell is neutral and has one dopant, so in an interior too the dopants form a sheet. Its carriers can pass to the other side, 1 to 2 nm away, so that reference isn't a bulk crystal's at a set Fermi level. The shift is the doped cell's barrier for electrons less the clean cell's, from the electrostatic potential at the deep atoms of each side, so that it includes any band bending in the first 1 to 2 nm. The barrier for holes changes by as much the other way. A barrier lies between the Fermi level and a band edge of bulk Si, and is negative where the Fermi level is in that band. Ge was also tried in place of Ti or as an interstitial, with DFT only where the potential put that near the lowest. Sites that replace different atoms are compared at the chemical potentials that the crystals Si and Ti₅Si₃ set.", "warnings": ["In r²SCAN the fit leaves Ti₅Si₃ under a mean tension of 7.8 GPa, which can move a misfitting dopant's energy there by tenths of an eV from a relaxed film's.", "Some of these results are doubtful; see the notes after them."], "dopant_density_in_1e14_per_cm2": 1.95, "segregation_energy_eV": {"from the interior of Si": {"r2SCAN": -0.1, "HSE06": -0.11}, "from the interior of Ti₅Si₃": {"r2SCAN": -0.13, "HSE06": -0.15}}, "electron_barrier_shift_eV": {"r2SCAN": -0.02, "HSE06": -0.02}, "lowest_site_at_the_interface": {"relaxed_in": "r2SCAN", "place": "the second atomic layer of Si", "sort": "in place of Si", "height_over_the_boundary_A": -1.4, "neighbours": "3 Si at 2.44 to 2.57 Å and 2 Ti at 2.70 to 2.74 Å", "replaces_atom": 76}, "partition_energy_eV": {"inside Ti₅Si₃ less inside Si": {"r2SCAN": 0.03, "HSE06": 0.04}}, "barriers_eV": {"r2SCAN": {"clean": {"for electrons": 0.5, "for holes": 0.28}, "doped": {"for electrons": 0.48, "for holes": 0.3}}, "HSE06": {"clean": {"for electrons": 0.67, "for holes": 0.49}, "doped": {"for electrons": 0.65, "for holes": 0.51}}}, "at_a_lower_density_in_r2SCAN": {"dopant_density_in_1e14_per_cm2": 0.65, "segregation_energy_eV": {"from the interior of Si": -0.1, "from the interior of Ti₅Si₃": -0.13}, "electron_barrier_shift_eV": -0.01, "neighbours_at_the_interface": "3 Si at 2.44 to 2.58 Å and 2 Ti at 2.69 to 2.73 Å"}, "over_all_sorts_of_site_in_r2SCAN": {"lowest_sort": {"at the interface": "as an interstitial", "inside Si": "in place of Si", "inside Ti₅Si₃": "as an interstitial"}, "segregation_energy_eV": {"from the interior of Si": -0.41, "from the interior of Ti₅Si₃": 0.42}, "electron_barrier_shift_eV": 0.02}, "sites": [{"relaxed_in": "r2SCAN", "place": "the interior of Si", "sort": "in place of Si", "height_over_the_boundary_A": -14.0, "neighbours": "4 Si at 2.39 to 2.40 Å", "replaces_atom": 54, "counts_as_the_interface": false, "energy_eV": {"r2SCAN": 0.1, "HSE06": 0.11}}, {"relaxed_in": "r2SCAN", "place": "the sixth atomic layer of Si", "sort": "in place of Si", "height_over_the_boundary_A": -7.7, "neighbours": "4 Si at 2.39 to 2.40 Å", "replaces_atom": 58, "counts_as_the_interface": false, "energy_eV": {"r2SCAN": 0.09}}, {"relaxed_in": "r2SCAN", "place": "the third atomic layer of Si", "sort": "in place of Si", "height_over_the_boundary_A": -3.7, "neighbours": "4 Si at 2.38 to 2.46 Å", "replaces_atom": 74, "counts_as_the_interface": true, "energy_eV": {"r2SCAN": 0.08, "HSE06": 0.08}, "electron_barrier_shift_eV": {"r2SCAN": 0.0, "HSE06": 0.0}}, {"relaxed_in": "r2SCAN", "place": "the second atomic layer of Si", "sort": "in place of Si", "height_over_the_boundary_A": -1.5, "neighbours": "3 Si at 2.41 to 2.49 Å and 1 Ti at 2.72 Å", "replaces_atom": 82, "counts_as_the_interface": true, "energy_eV": {"r2SCAN": 0.06, "HSE06": 0.07}, "electron_barrier_shift_eV": {"r2SCAN": -0.01, "HSE06": -0.01}}, {"relaxed_in": "r2SCAN", "place": "the second atomic layer of Si", "sort": "in place of Si", "height_over_the_boundary_A": -1.4, "neighbours": "3 Si at 2.44 to 2.49 Å and 1 Ti at 2.74 Å", "replaces_atom": 75, "counts_as_the_interface": true, "energy_eV": {"r2SCAN": 0.06}, "electron_barrier_shift_eV": {"r2SCAN": -0.02}}, {"relaxed_in": "r2SCAN", "place": "the second atomic layer of Si", "sort": "in place of Si", "height_over_the_boundary_A": -1.4, "neighbours": "3 Si at 2.44 to 2.57 Å and 2 Ti at 2.70 to 2.74 Å", "replaces_atom": 76, "counts_as_the_interface": true, "energy_eV": {"r2SCAN": 0.0, "HSE06": 0.0}, "electron_barrier_shift_eV": {"r2SCAN": -0.02, "HSE06": -0.02}}, {"relaxed_in": "r2SCAN", "place": "the first atomic layer of Si", "sort": "in place of Si", "height_over_the_boundary_A": -1.1, "neighbours": "4 Si at 2.42 to 2.59 Å and 2 Ti at 2.62 to 2.85 Å", "replaces_atom": 79, "counts_as_the_interface": true, "energy_eV": {"r2SCAN": 0.08}, "electron_barrier_shift_eV": {"r2SCAN": 0.01}}, {"relaxed_in": "r2SCAN", "place": "the interface", "sort": "as an interstitial", "height_over_the_boundary_A": 4.8, "neighbours": "6 Ti at 2.44 to 2.48 Å", "counts_as_the_interface": true, "energy_eV": {"r2SCAN": -0.31, "HSE06": -0.3}, "electron_barrier_shift_eV": {"r2SCAN": 0.02, "HSE06": 0.01}}, {"relaxed_in": "r2SCAN", "place": "the interior of Ti₅Si₃", "sort": "as an interstitial", "height_over_the_boundary_A": 7.2, "neighbours": "6 Ti at 2.47 to 2.48 Å", "counts_as_the_interface": false, "energy_eV": {"r2SCAN": -0.73}}, {"relaxed_in": "r2SCAN", "place": "the interior of Ti₅Si₃", "sort": "in place of Si", "height_over_the_boundary_A": 8.5, "neighbours": "9 Ti at 2.66 to 2.79 Å", "replaces_atom": 114, "counts_as_the_interface": false, "energy_eV": {"r2SCAN": 0.13, "HSE06": 0.15}}, {"relaxed_in": "r2SCAN", "place": "the interior of Ti₅Si₃", "sort": "as an interstitial", "height_over_the_boundary_A": 9.8, "neighbours": "6 Ti at 2.47 to 2.48 Å", "counts_as_the_interface": false, "energy_eV": {"r2SCAN": -0.63}}], "change_in_an_electrons_potential_energy": {"about": "In r²SCAN, with the dopant on that lowest site: the median over the other atoms in slices of 4 Å, against the deep atoms of Si.", "height_over_the_boundary_A": [-29, -26, -22, -18, -14, -10, -6, -2, 2, 6, 10, 14, 16], "eV": [0.0, 0.0, 0.0, 0.0, 0.0, 0.0, 0.0, 0.0, 0.02, 0.02, 0.02, 0.02, 0.02]}, "structures": {"about": "Cartesian positions in Å, both relaxed in r²SCAN. The doped one has the lowest site at the interface, and began from PET-MAD's relaxed structure. Atoms count from 1.", "cell": [[7.6993, 0.0, 0.0], [-3.8496, 6.6678, 0.0], [0.0, 0.0, 60.2608]], "boundary_z": 37.68, "held_atoms": [1, 2, 8, 9, 15, 16, 22, 23, 29, 30, 31, 32, 131, 132, 133, 134, 135, 136, 137, 138], "clean": ["Si -1.913 3.333 7.995", "Si 0.012 4.444 8.754", "Si 0.012 4.442 11.109", "Si 1.936 5.553 11.896", "Si 1.936 5.551 14.253", "Si -3.838 6.663 15.038", "Si -3.838 6.661 17.394", "Si -3.838 6.667 7.996", "Si 1.937 1.110 8.755", "Si 1.937 1.108 11.110", "Si 3.861 2.219 11.897", "Si 3.862 2.217 14.255", "Si -1.913 3.329 15.040", "Si -1.913 3.328 17.397", "Si 1.937 3.333 7.995", "Si 3.862 4.444 8.755", "Si 3.862 4.442 11.110", "Si -1.913 5.553 11.896", "Si -1.913 5.551 14.253", "Si 0.011 6.662 15.040", "Si 0.011 6.661 17.398", "Si 0.012 6.667 7.995", "Si 5.786 1.110 8.755", "Si 5.787 1.108 11.110", "Si 0.012 2.219 11.896", "Si 0.012 2.218 14.253", "Si 1.936 3.329 15.040", "Si 1.936 3.328 17.397", "H -1.914 3.333 6.500", "H -3.838 6.666 6.501", "H 1.938 3.333 6.500", "H 3.862 0.000 6.500", "Si 1.935 1.105 18.182", "Si 1.934 1.103 20.539", "Si 3.861 2.214 21.319", "Si 3.861 2.211 23.674", "Si -1.919 3.324 24.467", "Si -1.922 3.321 26.823", "Si 0.011 4.428 27.583", "Si 0.011 4.418 29.929", "Si 1.910 5.543 30.739", "Si 0.011 4.438 18.187", "Si 0.011 4.437 20.546", "Si 1.938 5.550 21.328", "Si 1.939 5.548 23.686", "Si -3.839 6.658 24.489", "Si -3.838 6.657 26.855", "Si 1.947 1.107 27.620", "Si 1.957 1.110 29.981", "Si 3.867 2.212 30.849", "Si 5.787 1.104 18.181", "Si 5.787 1.103 20.538", "Si 0.010 2.213 21.331", "Si 0.010 2.210 23.690", "Si 1.939 3.323 24.463", "Si 1.942 3.321 26.817", "Si 3.857 4.427 27.634", "Si 3.855 4.422 30.001", "Si -1.897 5.542 30.714", "Si 3.861 4.439 18.181", "Si 3.861 4.437 20.538", "Si -1.916 5.549 21.328", "Si -1.918 5.548 23.686", "Si 0.010 6.658 24.463", "Si 0.010 6.656 26.818", "Si 5.773 1.104 27.618", "Si 5.765 1.103 29.977", "Si 0.007 2.201 30.727", "Si 1.878 5.535 33.091", "Si 3.869 6.615 33.716", "Si 3.847 6.447 36.024", "Si 1.733 1.111 37.039", "Si 3.878 2.238 33.247", "Si -1.846 3.363 33.961", "Si -1.551 3.440 36.352", "Si -0.151 6.390 36.385", "Si -1.858 5.531 33.056", "Si 3.844 -0.011 33.999", "Si 5.790 1.057 36.648", "Si 0.009 2.220 33.074", "Si 1.893 3.337 33.921", "Si 1.706 3.359 36.288", "Si 3.929 4.154 36.874", "Ti 1.299 1.754 39.672", "Ti 5.017 3.960 39.640", "Ti 0.149 4.449 38.188", "Ti 6.133 1.225 41.178", "Ti -0.668 6.205 41.246", "Ti 2.320 4.495 41.277", "Si -1.083 2.188 38.733", "Si -1.732 6.134 38.918", "Si 2.591 3.771 38.798", "Si -0.259 3.547 41.033", "Si -3.319 6.216 41.064", "Si 3.613 2.169 41.117", "Ti 5.141 3.977 42.354", "Ti 1.297 1.763 42.362", "Ti 0.325 4.500 43.645", "Ti 3.242 6.192 43.642", "Ti 4.179 1.201 43.654", "Si -1.043 2.141 43.646", "Si -1.725 6.196 43.679", "Si 2.815 3.572 43.682", "Si 1.278 6.099 39.729", "Ti 3.425 6.341 38.553", "Ti 4.048 1.268 38.544", "Ti 1.293 1.748 44.930", "Ti 5.152 3.966 44.923", "Ti 6.123 1.208 46.183", "Ti -0.643 6.193 46.192", "Ti 2.271 4.511 46.185", "Si -0.207 3.588 46.186", "Si -3.386 6.192 46.185", "Si 3.645 2.132 46.187", "Ti 5.150 3.969 47.450", "Ti 1.301 1.746 49.962", "Ti 1.300 1.747 47.450", "Ti 5.148 3.968 49.965", "Ti 0.331 4.515 48.718", "Ti 3.240 6.194 48.719", "Ti 4.180 1.204 48.721", "Ti 6.120 1.204 51.234", "Ti -0.637 6.191 51.234", "Ti 2.268 4.513 51.234", "Si -1.043 2.136 48.707", "Si -1.713 6.192 48.710", "Si 2.807 3.585 48.707", "Si -0.207 3.579 51.260", "Si -3.384 6.192 51.260", "Si 3.643 2.134 51.262", "Ti 5.151 3.969 52.498", "Ti 1.302 1.746 52.498", "Ti 0.330 4.508 53.761", "Ti 3.246 6.192 53.761", "Ti 4.179 1.207 53.761", "Si -1.043 2.130 53.761", "Si -1.708 6.192 53.761", "Si 2.806 3.586 53.761"], "doped": ["Si -1.913 3.333 7.952", "Si 0.012 4.444 8.711", "Si 0.013 4.444 11.066", "Si 1.937 5.555 11.853", "Si 1.937 5.555 14.210", "Si -3.837 6.666 14.995", "Si -3.837 6.667 17.351", "Si -3.838 6.667 7.953", "Si 1.937 1.110 8.712", "Si 1.938 1.110 11.067", "Si 3.862 2.221 11.855", "Si 3.862 2.221 14.211", "Si -1.912 3.333 14.997", "Si -1.912 3.333 17.354", "Si 1.937 3.333 7.952", "Si 3.862 4.444 8.713", "Si 3.862 4.443 11.067", "Si -1.912 5.555 11.853", "Si -1.912 5.555 14.210", "Si 0.012 6.666 14.997", "Si 0.012 6.666 17.354", "Si 0.012 6.667 7.952", "Si 5.786 1.110 8.712", "Si 5.787 1.110 11.067", "Si 0.012 2.221 11.853", "Si 0.013 2.221 14.209", "Si 1.937 3.333 14.997", "Si 1.937 3.333 17.354", "H -1.914 3.333 6.457", "H -3.838 6.666 6.458", "H 1.938 3.333 6.457", "H 3.862 0.000 6.457", "Si 1.936 1.110 18.139", "Si 1.936 1.110 20.496", "Si 3.862 2.222 21.277", "Si 3.862 2.221 23.632", "Si -1.917 3.333 24.423", "Si -1.919 3.332 26.778", "Si 0.013 4.439 27.544", "Si 0.014 4.432 29.892", "Si 1.918 5.557 30.694", "Si 0.012 4.445 18.143", "Si 0.012 4.445 20.502", "Si 1.939 5.558 21.285", "Si 1.940 5.558 23.643", "Si -3.838 6.669 24.443", "Si -3.837 6.670 26.808", "Si 1.948 1.118 27.577", "Si 1.957 1.124 29.938", "Si 3.867 2.231 30.798", "Si 5.787 1.110 18.138", "Si 5.788 1.110 20.494", "Si 0.011 2.221 21.286", "Si 0.011 2.220 23.644", "Si 1.940 3.333 24.418", "Si 1.942 3.332 26.772", "Si 3.858 4.439 27.581", "Si 3.856 4.436 29.944", "Si -1.900 5.555 30.666", "Si 3.862 4.445 18.138", "Si 3.862 4.445 20.495", "Si -1.915 5.557 21.285", "Si -1.916 5.558 23.643", "Si 0.011 6.668 24.421", "Si 0.012 6.667 26.776", "Si 5.776 1.115 27.576", "Si 5.768 1.118 29.935", "Si 0.009 2.214 30.690", "Si 1.889 5.548 33.047", "Si 3.872 6.633 33.698", "Si 3.868 6.460 36.014", "Si 1.714 1.143 37.064", "Si 3.878 2.270 33.195", "Si -1.844 3.380 33.926", "Si -1.557 3.439 36.321", "Ge -0.140 6.373 36.315", "Si -1.868 5.544 33.006", "Si 3.844 0.013 33.898", "Si 5.824 1.078 36.647", "Si 0.010 2.234 33.039", "Si 1.890 3.354 33.891", "Si 1.710 3.372 36.262", "Si 3.928 4.162 36.860", "Ti 1.301 1.760 39.676", "Ti 5.017 3.958 39.642", "Ti 0.145 4.439 38.174", "Ti 6.131 1.220 41.171", "Ti -0.662 6.199 41.256", "Ti 2.321 4.493 41.277", "Si -1.082 2.192 38.741", "Si -1.735 6.136 38.939", "Si 2.591 3.777 38.790", "Si -0.260 3.542 41.044", "Si -3.317 6.215 41.064", "Si 3.615 2.166 41.117", "Ti 5.138 3.976 42.355", "Ti 1.299 1.759 42.365", "Ti 0.325 4.497 43.649", "Ti 3.240 6.189 43.642", "Ti 4.178 1.198 43.655", "Si -1.044 2.139 43.641", "Si -1.726 6.193 43.684", "Si 2.814 3.569 43.684", "Si 1.276 6.089 39.716", "Ti 3.430 6.348 38.550", "Ti 4.051 1.266 38.538", "Ti 1.291 1.747 44.932", "Ti 5.152 3.962 44.924", "Ti 6.123 1.206 46.183", "Ti -0.643 6.191 46.195", "Ti 2.270 4.509 46.186", "Si -0.208 3.586 46.190", "Si -3.387 6.190 46.184", "Si 3.644 2.130 46.188", "Ti 5.149 3.968 47.451", "Ti 1.300 1.745 49.963", "Ti 1.299 1.745 47.451", "Ti 5.148 3.967 49.966", "Ti 0.331 4.513 48.720", "Ti 3.240 6.192 48.720", "Ti 4.180 1.202 48.721", "Ti 6.120 1.203 51.235", "Ti -0.637 6.190 51.235", "Ti 2.268 4.513 51.234", "Si -1.044 2.134 48.707", "Si -1.713 6.190 48.712", "Si 2.806 3.583 48.708", "Si -0.208 3.578 51.261", "Si -3.384 6.191 51.261", "Si 3.643 2.133 51.262", "Ti 5.151 3.969 52.498", "Ti 1.302 1.746 52.498", "Ti 0.330 4.508 53.761", "Ti 3.246 6.192 53.761", "Ti 4.179 1.207 53.761", "Si -1.043 2.130 53.761", "Si -1.708 6.192 53.761", "Si 2.806 3.586 53.761"]}, "notes_on_the_results": {"warnings": ["At the interface r²SCAN puts Ge 0.31 eV lower as an interstitial, so the main values aren't those of its lowest site.", "Inside Ti₅Si₃, r²SCAN puts Ge 0.86 eV lower as an interstitial, so the main value from there isn't counted from its lowest site.", "In r²SCAN Ge lies lower inside Ti₅Si₃ than on any site that was found at the interface."]}, "run_times": ["r²SCAN relaxation in our DFT code, 21 runs (138 to 139 atoms): 174 to 416 s each on 16 vCPUs (AMD EPYC, Intel Xeon).", "search of the dopant's sites with the learned potential PET-MAD (138 atoms): 418 s on 16 vCPUs (Intel Xeon).", "r²SCAN single point in our DFT code, 30 runs (2 to 139 atoms): 3 to 494 s each on 16 vCPUs (AMD EPYC, Intel Xeon).", "HSE06 single point in our DFT code, 14 runs (138 to 139 atoms): 218 to 539 s each on 32 vCPUs (AMD EPYC, Intel Xeon).", "HSE06 single point in our DFT code (2 atoms): 7 s on 16 vCPUs (AMD EPYC).", "r²SCAN relaxation in our DFT code, 4 runs (414 atoms): 557 to 1,029 s each on 32 vCPUs (AMD EPYC).", "r²SCAN single point in our DFT code, 4 runs (414 atoms): 227 to 688 s each on 32 vCPUs (AMD EPYC).", "r²SCAN band edges of a bulk crystal in our DFT code, 2 runs (2 atoms): 5 s each on 16 vCPUs (AMD EPYC).", "HSE06 band edges of a bulk crystal in our DFT code (2 atoms): 7 s on 16 vCPUs (AMD EPYC)."]}